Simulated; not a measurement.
{"formula": "Mg5Pd6Ga", "space_group": "Immm", "property": "relaxed structure and formation energy", "method": {"name": "r²SCAN", "program": "dft", "known_error": "On alloys and other crystals with few anions or none in our tests, it missed measured formation enthalpies by 0.05 eV per atom and volumes by 1.5% on average. Its competing phases and elements may have used any of our builds. Put on one zero, their energies agreed within 0.13 meV per atom in nine of ten, but about one magnetic run in fifty ended in another state."}, "notes": ["A learned potential took the relaxation's first steps, and DFT finished it. No distortion of lower symmetry was looked for, except any that an order of spins or orbitals brings, so the crystal may be unstable against one.", "The hull is built from a list of measured and predicted phases of these elements, in the same method. Most of those were relaxed by a learned potential and then loosely by DFT, which in a few left the potential's cell as it was.", "In our tests the cohesive energies of 22 transition metals missed by 0.4 eV per atom on average, and a compound carries its elements' errors in proportion.", "The states at the Fermi level are averaged over about 0.1 eV.", "A label such as Mg1 counts that element's sites, in the structure's order.", "The formation energy is relative to hcp Mg, fcc Pd (ferromagnetic in r²SCAN, unlike the real metal; the moments lower that metal by about 10 meV per Pd atom) and α-Ga.", "Our list of phases has no other structure of this formula, so none was compared."], "structure": {"cell": {"a": 4.451, "b": 6.245, "c": 13.332}, "sites": [["Mg", "2a", 0, 0, 0], ["Mg", "4i", 0, 0, 0.3292], ["Mg", "4j", 0.5, 0, 0.1656], ["Pd", "4h", 0, 0.2385, 0.5], ["Pd", "8l", 0, 0.2564, 0.1622], ["Ga", "2d", 0.5, 0, 0.5]], "relaxed_in": "r²SCAN", "before_relaxation": {"source": "a calculated one from the Alexandria database", "space_group": "Immm", "cell": {"a": 4.552, "b": 6.11, "c": 13.664}, "sites": [["Mg", "2a", 0, 0, 0], ["Mg", "4i", 0, 0, 0.3291], ["Mg", "4j", 0.5, 0, 0.1664], ["Pd", "4h", 0, 0.2408, 0.5], ["Pd", "8l", 0, 0.2549, 0.1621], ["Ga", "2d", 0.5, 0, 0.5]]}}, "values": {"formation_energy_eV_per_atom": -0.721, "energy_above_hull_meV_per_atom": 0, "cohesive_energy_eV_per_atom": 3.72, "band_gap_eV": 0.0, "states_at_fermi_level_per_eV_per_atom": 0.38, "unenhanced_sommerfeld_coefficient_mJ_per_K2_per_mol_of_atoms": 0.9, "density_g_per_cm3": 7.44, "volume_Å3_per_atom": 15.44, "magnetic_order": "none", "dimensions_of_bonding": 3, "is_polar": false, "nearest_neighbours_Å": {"Pd–Ga": 2.64, "Mg–Pd": 2.69}, "neighbours": {"Mg1": "8 Pd (4 at 2.69 and 4 at 2.76 Å), 2 Ga at 3.12 Å and 4 Mg at 3.13 Å", "Mg2": "8 Pd (4 at 2.70, 2 at 2.72 and 2 at 2.74 Å) and 4 Mg at 3.12 Å", "Mg3": "8 Pd (4 at 2.74 and 4 at 2.75 Å) and 6 Mg (4 at 3.12 and 2 at 3.13 Å)", "Pd1": "2 Ga at 2.68 Å, 6 Mg (2 at 2.72, 2 at 2.75 and 2 at 2.76 Å) and 5 Pd (1 at 2.98 and 4 at 3.10 Å)", "Pd2": "1 Ga at 2.64 Å, 7 Mg at 2.69 to 2.75 Å and 3 Pd (1 at 3.04 and 2 at 3.10 Å)", "Ga": "8 Pd (4 at 2.64 and 4 at 2.68 Å) and 6 Mg (2 at 3.12 and 4 at 3.18 Å)"}, "lowest_mixture_of_other_formulas": [{"formula": "Mg3Pd4Ga", "space_group": "I4/mmm", "share_of_atoms": 0.667, "formation_energy_eV_per_atom": -0.717, "structure_is_from": "Alexandria"}, {"formula": "MgPd", "space_group": "Pm-3m", "share_of_atoms": 0.333, "formation_energy_eV_per_atom": -0.717, "structure_is_from": "the Materials Project"}], "energy_above_that_mixture_meV_per_atom": -4}, "notes_on_the_results": {"notes": ["The relaxed crystal is itself among the listed phases, one from Alexandria.", "No lower state came from starting with parallel spins."]}, "run_times": {"relaxation_and_ground_state": ["The learned potential PET-MAD, first guess at the structure, which DFT may not use (12 atoms): 14 s on 4 vCPUs (AMD EPYC).", "r²SCAN single point, 5 runs (12 atoms): from 11 s (200 k-points, light settings) to 31 s (480 k-points) on 4 vCPUs (AMD EPYC), summing to 1.7 min.", "r²SCAN relaxation, 2 runs (12 atoms): 14 s (192 k-points, 8 steps) and 35 s (480 k-points, 10 steps) on 16 vCPUs (AMD EPYC).", "r²SCAN single point with band energies (12 atoms, 243 k-points, bands at 220 k-points): 12 s on 16 vCPUs (AMD EPYC).", "Together these used 24 vCPU-minutes."]}}